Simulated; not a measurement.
{"formula": "EuAuCd", "space_group": "Pnma", "property": "Mössbauer parameters", "of": {"nucleus": "197Au"}, "method": {"name": "r²SCAN", "program": "dft", "known_error": "Those of linear gold(I) were 11 to 38% too small, and those of square-planar gold(III) up to 1.9 mm/s off, most of all where the measured one is near zero. These runs use the DFT code's usual PAW data, as the ground state did."}, "notes": ["The hyperfine field rests on the calculated magnetic order, leaves out its orbital and dipolar parts, which can be as large, and isn't given as a value. It has hardly been tested at this nucleus, and may be several times off.", "Spin–orbit coupling is left out, which can move the gradients at and beside Eu and Au. In our tests it moved some heavy elements' by next to nothing, and Bi's in Bi₂Se₃ by over half.", "The gradients are those of the magnetic state, whose order, uneven filling of the orbitals or slight distortion can give a site a gradient or an asymmetry that the structure's symmetry forbids.", "The line was fitted to shifts from −1.47 to +2.45 mm/s, so one outside that range may be further off.", "The remaining notes are on the crystal's structure and ground state.", "r²SCAN puts Eu's filled 4f levels too high, which narrows the gap of a compound of divalent Eu or closes it, and its volume can be 5% too small.", "r²SCAN can choose the wrong magnetic order in a metal."], "caution": "The crystal's structure or ground state is in some doubt; see the notes after the results.", "structure": {"cell": {"a": 7.513, "b": 4.481, "c": 8.839}, "sites": [["Eu", "4c", 0.0408, 0.25, 0.1832], ["Au", "4c", 0.2554, 0.25, 0.8741], ["Cd", "4c", 0.1425, 0.25, 0.5604]], "relaxed_in": "r²SCAN", "starting_structure": "a measured one from the Crystallography Open Database"}, "values": {"sites": {"Au": {"isomer_shift_mm_per_s": null, "quadrupole_splitting_mm_per_s": 2.46, "Vzz_1e21_V_per_m2": 21.4, "asymmetry": 0.74, "Vzz_axis": "at 85° to its shortest bond (to Cd)", "contact_hyperfine_field_T": null}}}, "ground_state": {"method": "r²SCAN", "program": "dft", "energy_above_hull_meV_per_atom": 0, "magnetic_order": "antiferromagnetic"}, "notes_on_the_results": {"notes": ["The parameters are for atoms at rest. Velocities are for the γ ray of 77.3 keV. The splitting has the sign of eQVzz, for the ground level's tabulated quadrupole moment Q of +547 mb (Stone, IAEA, INDC(NDS)-0833, 2021).", "At Au the isomer shift comes out as +5.74 mm/s.", "At Au the calculation gives a contact hyperfine field of size 29.1 T.", "By Löwdin's projections in the DFT code, Au's d orbitals hold 9.69 electrons, and dxy + dx²−y² − (dxz + dyz)/2 − dz² is +0.01, with z along the axis of Vzz. These counts move charge from anions to cations, so they compare only between sites with like neighbours, and to about 0.03 electron. A positive imbalance makes Vzz more positive, but uneven p orbitals, which aren't counted, often outweigh it.", "The isomer shift is against a source in Pt, from the density at the nucleus by a straight line that is fitted to the measured shifts of 12 sites. It misses those by nearly a fifth of their range, so the shift isn't given as a value.", "The remaining notes are on the crystal's structure and ground state.", "Spin–orbit coupling takes the ground state's density of states at the Fermi level from 0.70 to 0.87 per eV per atom. So large a change may come from a sharp peak, and is then unreliable."]}, "run_times": {"this_property": ["r²SCAN single point with electric field gradients (24 atoms, 300 k-points, spin-polarised): 8.9 min on 16 vCPUs (Intel Xeon).", "r²SCAN single point with electric field gradients on a coarser k-mesh as a check (24 atoms, 160 k-points, spin-polarised): 2.8 min on 16 vCPUs (Intel Xeon).", "r²SCAN single point (24 atoms, 160 k-points, spin-polarised): 3.0 min on 16 vCPUs (AMD EPYC).", "Together these used 3.9 vCPU-hours."]}}